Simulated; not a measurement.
{"formula": "Na3Co2SbO6", "space_group": "C2/m", "property": "orbital make-up of the electronic states", "method": {"name": "r²SCAN+U (U = 2.3 eV on Co), with Löwdin's projections of the states", "program": "our DFT code", "known_error": "In our tests on eleven compounds of Cr to Ni, VASP's U, which acts on other orbitals than our DFT code's, gave the d states 1 to 9 points more of the valence edge, in one made the lowest empty state another band's, and moved the d states' centre up by up to 0.4 eV and the anion's p down by up to 0.6 in the five where those were compared, while another choice of orbitals often changes a share by 10 to 60% of itself."}, "notes": ["Our DFT code projects the states on free atoms' orbitals, made orthogonal by Löwdin's method, and our own script averages over energy, so counts and shares are approximate.", "A shell's centre is the mean energy of the middle 80% of its filled states, over all its element's atoms, and its marks are the means around their 10% and 90% points. Its count includes its share of the bonds, so a formally empty shell has one too.", "What a shell has below the lowest energy that is counted, as in the 2s bands of N, O and F, is left out, so its count can be short.", "Energies are from the valence-band top, and states are counted down to −12 eV, or −17 for Sb 5s. A shell may have gaps between its marks, so its centre is a mean and needn't be a level. Weight in a distant band can pull a mark far out, and the centre too.", "The U lowers the filled states of the shell that it acts on and raises the empty ones, so these figures depend on its size.", "The shares of the highest filled and the lowest empty state are means over any states that are degenerate with them. Those within 0.3 eV can differ, since a flatter band nearby can outweigh that state.", "These states are calculated without spin–orbit coupling, which would split Sb 5p.", "The remaining notes are on the crystal's structure and ground state.", "In our tests on oxides, the gap in r²SCAN with a U missed measured ones by 0.5 eV on average, and was about as often too wide as too narrow.", "r²SCAN+U can choose the wrong magnetic order, or give one to a crystal that really has none."], "caution": "Some of these results are doubtful; see the notes after them.", "values": {"filled_shells": {"Co 3d": {"electrons_per_atom": 7.2, "centre_eV": -2.61, "lower_mark_eV": -5.1, "upper_mark_eV": -0.4}, "Sb 5s": {"electrons_per_atom": 0.7, "centre_eV": -8.35, "lower_mark_eV": -8.5, "upper_mark_eV": -7.1}, "Sb 5p": {"electrons_per_atom": 1.1, "centre_eV": -5.21, "lower_mark_eV": -5.8, "upper_mark_eV": -3.2}, "O 2p": {"electrons_per_atom": 5.2, "centre_eV": -3.08, "lower_mark_eV": -5.5, "upper_mark_eV": -1.1}}, "shares_within_0.3_eV_of_the_valence_band_top_percent": {"Co 3d": 52, "O 2p": 46, "the rest": 1}, "shares_within_0.3_eV_of_the_conduction_band_bottom_percent": {"Co 3d": 21, "O 2p": 14, "Sb 5s": 12, "the rest": 53}, "shares_of_the_highest_filled_state_percent": {"Co 3d": 70, "O 2p": 30}, "shares_of_the_lowest_empty_state_percent": {"Co 3d": 19, "Sb 5s": 12, "O 2p": 11, "the rest": 58}, "other_spins_edge_below_the_valence_band_top_eV": 0.11, "other_spins_edge_above_the_conduction_band_bottom_eV": 0.13, "top_and_bottom_have_opposite_spins": false}, "structure": {"cell": {"a": 5.376, "b": 9.295, "c": 5.617, "beta": 108.65}, "sites": [["Na", "2a", 0, 0, 0], ["Na", "4g", 0, 0.3261, 0], ["Co", "4h", 0, 0.1662, 0.5], ["Sb", "2d", 0, 0.5, 0.5], ["O", "4i", 0.2546, 0, 0.7052], ["O", "8j", 0.2259, 0.3426, 0.7061]], "relaxed_in": "r²SCAN+U (U = 2.3 eV on Co)", "starting_structure": "a calculated one from the Materials Project"}, "ground_state": {"method": "r²SCAN+U", "program": "our DFT code", "energy_above_hull_meV_per_atom": 0, "magnetic_order": "ferromagnetic", "kind_of_order_is_decided_in_this_method": false}, "notes_on_the_results": {"notes": ["The rest of the states lies in shells that aren't named, such as most elements' outer s, or in no orbital, as between the atoms. At the conduction-band bottom it is so large that the named shells are a poor description. Most metals' empty p shells aren't projected on, so their neighbours' counts and shares take in part of that weight.", "The remaining notes are on the crystal's structure and ground state.", "The magnetic order is undecided, since the lowest states are too close to rank with confidence.", "The gap depends on the order: in r²SCAN+U and on the same k-points, another state, with opposed spins and no net moment, has a gap that is 0.05 eV wider.", "The electrons with a U may settle in several states, and this is the lowest that a search found in this cell."]}, "run_times": {"this_property": ["Our DFT code, r²SCAN+U single point with density of states (12 atoms, 180 k-points, 1,859-point k-mesh for the density of states, spin-polarised): 46 s on 16 vCPUs (AMD EPYC)."]}}